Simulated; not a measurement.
{"formula": "C16H15Br3S2", "space_group": "P-1", "property": "electric field gradients and quadrupole couplings", "method": {"name": "r²SCAN+rVV10", "program": "dft", "known_error": "In our tests on 74 crystals, 83 quadrupole couplings of various elements lay typically 10% from the measured ones, and within 25% four times in five, though small ones can be far off."}, "notes": ["The gradients are for atoms at rest. Vzz is the tensor's principal value of largest size. A coupling is the size of eQVzz/h, for the isotope's tabulated quadrupole moment Q (Stone, IAEA, INDC(NDS)-0833, 2021). A site's number counts its element's sites in the structure's order.", "Our tests had no ²H. Where water or a CH₃, NH₃ or NH₄ group turns, a measured coupling is an average, and can be far smaller.", "The remaining notes are on the crystal's structure and ground state.", "In a crystal of molecules, the gap in r²SCAN+rVV10 was typically 35 to 45% narrower than by G₀W₀ in our tests."], "caution": "Some of these results are doubtful; see the notes after them.", "values": {"sites": {"C1": {"Vzz_1e21_V_per_m2": -2.19, "asymmetry": 0.47}, "C2": {"Vzz_1e21_V_per_m2": -0.67, "asymmetry": 0.77}, "C3": {"Vzz_1e21_V_per_m2": 2.83, "asymmetry": 0.48}, "C4": {"Vzz_1e21_V_per_m2": 2.77, "asymmetry": 0.18}, "C5": {"Vzz_1e21_V_per_m2": 1.87, "asymmetry": 0.33}, "C6": {"Vzz_1e21_V_per_m2": 1.14, "asymmetry": 0.77}, "C7": {"Vzz_1e21_V_per_m2": 2.16, "asymmetry": 0.23}, "C8": {"Vzz_1e21_V_per_m2": 0.65, "asymmetry": 0.88}, "C9": {"Vzz_1e21_V_per_m2": -0.65, "asymmetry": 0.74}, "C10": {"Vzz_1e21_V_per_m2": 1.6, "asymmetry": 0.07}, "C11": {"Vzz_1e21_V_per_m2": -2.25, "asymmetry": 0.42}, "C12": {"Vzz_1e21_V_per_m2": 0.45, "asymmetry": 0.6}, "C13": {"Vzz_1e21_V_per_m2": 1.61, "asymmetry": 0.47}, "C14": {"Vzz_1e21_V_per_m2": 0.69, "asymmetry": 0.73}, "C15": {"Vzz_1e21_V_per_m2": 2.83, "asymmetry": 0.27}, "C16": {"Vzz_1e21_V_per_m2": 0.43, "asymmetry": 0.14}, "H1": {"Vzz_1e21_V_per_m2": 2.74, "asymmetry": 0.03, "isotope": "2H", "quadrupole_coupling_size_MHz": 0.19, "highest_NQR_line_MHz": 0.144}, "H2": {"Vzz_1e21_V_per_m2": 2.67, "asymmetry": 0.03, "isotope": "2H", "quadrupole_coupling_size_MHz": 0.185, "highest_NQR_line_MHz": 0.14}, "H3": {"Vzz_1e21_V_per_m2": 2.75, "asymmetry": 0.02, "isotope": "2H", "quadrupole_coupling_size_MHz": 0.19, "highest_NQR_line_MHz": 0.143}, "H4": {"Vzz_1e21_V_per_m2": 2.73, "asymmetry": 0.02, "isotope": "2H", "quadrupole_coupling_size_MHz": 0.188, "highest_NQR_line_MHz": 0.142}, "H5": {"Vzz_1e21_V_per_m2": 2.79, "asymmetry": 0.02, "isotope": "2H", "quadrupole_coupling_size_MHz": 0.192, "highest_NQR_line_MHz": 0.145}, "H6": {"Vzz_1e21_V_per_m2": 2.7, "asymmetry": 0.03, "isotope": "2H", "quadrupole_coupling_size_MHz": 0.187, "highest_NQR_line_MHz": 0.142}, "H7": {"Vzz_1e21_V_per_m2": 2.72, "asymmetry": 0.02, "isotope": "2H", "quadrupole_coupling_size_MHz": 0.188, "highest_NQR_line_MHz": 0.142}, "H8": {"Vzz_1e21_V_per_m2": 2.98, "asymmetry": 0.07, "isotope": "2H", "quadrupole_coupling_size_MHz": 0.206, "highest_NQR_line_MHz": 0.158}, "H9": {"Vzz_1e21_V_per_m2": 2.78, "asymmetry": 0.03, "isotope": "2H", "quadrupole_coupling_size_MHz": 0.192, "highest_NQR_line_MHz": 0.145}, "H10": {"Vzz_1e21_V_per_m2": 2.72, "asymmetry": 0.03, "isotope": "2H", "quadrupole_coupling_size_MHz": 0.188, "highest_NQR_line_MHz": 0.143}, "H11": {"Vzz_1e21_V_per_m2": 2.79, "asymmetry": 0.03, "isotope": "2H", "quadrupole_coupling_size_MHz": 0.193, "highest_NQR_line_MHz": 0.146}, "H12": {"Vzz_1e21_V_per_m2": 2.83, "asymmetry": 0.02, "isotope": "2H", "quadrupole_coupling_size_MHz": 0.196, "highest_NQR_line_MHz": 0.148}, "H13": {"Vzz_1e21_V_per_m2": 2.81, "asymmetry": 0.02, "isotope": "2H", "quadrupole_coupling_size_MHz": 0.195, "highest_NQR_line_MHz": 0.147}, "H14": {"Vzz_1e21_V_per_m2": 2.82, "asymmetry": 0.03, "isotope": "2H", "quadrupole_coupling_size_MHz": 0.195, "highest_NQR_line_MHz": 0.148}, "H15": {"Vzz_1e21_V_per_m2": 2.76, "asymmetry": 0.03, "isotope": "2H", "quadrupole_coupling_size_MHz": 0.191, "highest_NQR_line_MHz": 0.144}, "S1": {"Vzz_1e21_V_per_m2": 18.5, "asymmetry": 0.87, "isotope": "33S", "quadrupole_coupling_size_MHz": 31.0, "highest_NQR_line_MHz": 17.3}, "S2": {"Vzz_1e21_V_per_m2": 18.3, "asymmetry": 0.81, "isotope": "33S", "quadrupole_coupling_size_MHz": 30.6, "highest_NQR_line_MHz": 16.9}, "Br1": {"Vzz_1e21_V_per_m2": 78.9, "asymmetry": 0.08, "Vzz_axis": "towards a neighbouring C", "isotope": "79Br", "quadrupole_coupling_size_MHz": 589, "highest_NQR_line_MHz": 295}, "Br2": {"Vzz_1e21_V_per_m2": 80.2, "asymmetry": 0.07, "Vzz_axis": "towards a neighbouring C", "isotope": "79Br", "quadrupole_coupling_size_MHz": 598, "highest_NQR_line_MHz": 299}, "Br3": {"Vzz_1e21_V_per_m2": 79.1, "asymmetry": 0.01, "Vzz_axis": "towards a neighbouring C", "isotope": "79Br", "quadrupole_coupling_size_MHz": 591, "highest_NQR_line_MHz": 295}}}, "structure": {"cell": {"a": 7.705, "b": 10.519, "c": 10.696, "alpha": 91.45, "beta": 105.47, "gamma": 90.57}, "sites": [["C", "2i", 0.026, 0.4785, 0.2591], ["C", "2i", 0.053, 0.7276, 0.8695], ["C", "2i", 0.0615, 0.6869, 0.3458], ["C", "2i", 0.0493, 0.2949, 0.775], ["C", "2i", 0.0502, 0.3468, 0.2492], ["C", "2i", 0.1094, 0.5566, 0.3682], ["C", "2i", 0.1678, 0.2892, 0.3533], ["C", "2i", 0.2336, 0.7799, 0.8564], ["C", "2i", 0.2164, 0.1518, 0.3482], ["C", "2i", 0.2252, 0.4974, 0.4755], ["C", "2i", 0.2512, 0.3656, 0.4629], ["C", "2i", 0.3372, 0.853, 0.9782], ["C", "2i", 0.3262, 0.5494, 0.5981], ["C", "2i", 0.3732, 0.1333, 0.2865], ["C", "2i", 0.4247, 0.4594, 0.6732], ["C", "2i", 0.4385, -0.0028, 0.2946], ["H", "2i", 0.027, 0.1935, 0.1093], ["H", "2i", 0.0785, 0.6675, 0.9545], ["H", "2i", 0.1007, 0.0935, 0.295], ["H", "2i", 0.209, 0.8406, 0.7718], ["H", "2i", 0.2567, 0.9297, 1.0038], ["H", "2i", 0.2545, 0.1154, 0.4467], ["H", "2i", 0.3146, 0.7008, 0.8366], ["H", "2i", 0.3245, 0.6475, 0.6291], ["H", "2i", 0.3733, 0.7908, 0.0611], ["H", "2i", 0.3315, 0.1627, 0.1853], ["H", "2i", 0.3295, 0.93, 0.2493], ["H", "2i", 0.4617, 0.8948, 0.966], ["H", "2i", 0.4536, 1.0161, 0.7529], ["H", "2i", 0.4898, 0.9706, 0.3957], ["H", "2i", 0.4837, 0.1979, 0.3361], ["S", "2i", 0.104, 0.434, 0.866], ["S", "2i", 0.401, 0.3092, 0.6014], ["Br", "2i", 0.1352, 0.823, 0.4662], ["Br", "2i", 0.1445, 0.1424, 0.8455], ["Br", "2i", 0.4241, 0.5144, 0.1593]], "relaxed_in": "r²SCAN+rVV10", "starting_structure": "a measured one from the Crystallography Open Database"}, "ground_state": {"method": "r²SCAN+rVV10", "program": "dft", "energy_above_hull_meV_per_atom": 137, "magnetic_order": "none"}, "notes_on_the_results": {"notes": ["By Löwdin's projections, Br1's p orbital along the axis of Vzz holds 1.18 electrons, and the two across it 1.94 each on average; Br2's p orbital along the axis of Vzz holds 1.15 electrons, and the two across it 1.93 each on average; Br3's p orbital along the axis of Vzz holds 1.17 electrons, and the two across it 1.94 each on average. These counts move charge from anions to cations, so they compare only between sites with like neighbours, and to about 0.03 electron. In our tests such counts followed large changes of a gradient, but not always those of about 10%.", "Where the asymmetry is near 1, Vzz's sign and axis say little.", "The remaining notes are on the crystal's structure and ground state.", "Its volume ends 6% smaller than in the measured structure from which it began. The calculation leaves out thermal and zero-point expansion."]}, "run_times": {"this_property": ["r²SCAN+rVV10 single point with electric field gradients (72 atoms, 48 k-points): 19 s on 16 vCPUs (AMD EPYC).", "r²SCAN+rVV10 single point (72 atoms, 48 k-points): 77 s on 16 vCPUs (Intel Xeon).", "Together these used 26 vCPU-minutes."]}}